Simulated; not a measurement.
{"material": "amorphous Si₀.₇Ta₀.₃O₂.₁₅ on AlGaAs₂", "family": "amorphous insulators on silicon, germanium and other cubic channels", "design": {"channel": "AlGaAs2", "host": "Si", "guest": "Ta", "share": 0.3, "nitrogen": 0}, "what": "one cell of amorphous Si₀.₇Ta₀.₃O₂.₁₅", "formula": "Ta10O73Si24", "method": "Quenched from the melt with the learned potential PET-MAD, which also gave the vibrations, and relaxed with its cell in r²SCAN (our DFT code). The gap with vibrations is from one snapshot, so its difference from the gap at rest is noisy. A gap is at Γ. It passes over one filled level for every 20 anions, and up to as many empty ones that are spread over fewer than ten atoms. The optical permittivity is from r²SCAN in VASP.", "check_against_measurements": {"summary": "This method failed its check, against internal photoemission from one group on 12 channels and photoemission from seven groups on silicon. Between channels, a change in the insulator's conduction edge over the channel's valence edge was 0.68 eV off (root mean square), where 0.5 was allowed and predicting no change gives 0.70. A change of insulator was 0.69 eV off for electrons, against 0.64, and 0.87 for holes, against 0.92. Without silica, both were about twice as far off as predicting no change. Against internal photoemission, the conduction edges of insulators other than silica lay 0.5 eV too low on silicon, on average, and 0.5 eV too high on germanium. Barriers for holes were 0.7 eV too high on average, and Al₂O₃'s and HfO₂'s on silicon 0.9 to 2.3 eV too high. Nine of the alloy channels weren't compared, SiGe among them. The channel's gap, which the barrier for electrons subtracts, is unchecked, as are the density, the permittivity and the bonds.", "properties": {}}, "caveats": ["By our own rule, a cell is partly crystallised if its cations' strongest Bragg peak is over half a perfect crystal's. Glassy ones have 0.15 to 0.4 of it, and some lie between.", "The hybrid's gaps of these glasses can miss those of real films by about 2 eV either way. Silica's is 9.9 eV against a measured 8.9 (Afanas'ev and Stesmans, 2000)."], "quench_ps": 13.8, "partly_crystallised": false, "density_g_cm3": 3.613, "optical_permittivity_zz": 2.554, "gap_ev": {"r2scan": 4.831, "hse06": 6.006, "dielectric_dependent_pbe0": 8.202, "dielectric_dependent_pbe0_with_vibrations": 7.961}, "cations": {"Si": {"anions_around": 4.042, "median_bond_angstrom": 1.622}, "Ta": {"anions_around": 5.4, "median_bond_angstrom": 1.939}}, "largest_force_left_ev_angstrom": 0.019, "structure_from_learned_potential": {"lattice_angstrom": [[11.932, 0.0, 0.0], [0.0, 11.932, 0.0], [0.0, 0.0, 11.932]], "sites_fractional": [["O", 0.1082, 0.8715, 0.801], ["O", 0.8859, 0.7014, 0.2915], ["O", 0.7865, 0.6581, 0.0746], ["O", 0.0853, 0.5152, 0.7448], ["O", 0.1382, 0.8556, 0.2241], ["O", 0.4506, 0.6638, 0.9528], ["O", 0.3185, 0.0856, 0.0226], ["O", 0.932, 0.569, 0.8938], ["Si", 0.5511, 0.6784, 0.5657], ["O", 0.3724, 0.1312, 0.4697], ["Si", 0.5363, 0.3264, 0.9949], ["O", 0.9845, 0.059, 0.8177], ["O", 0.8679, 0.6853, 0.5469], ["Ta", 0.7857, 0.5654, 0.939], ["Ta", 0.4751, 0.1677, 0.5828], ["O", 0.6848, 0.9164, 0.459], ["Si", 0.4219, 0.0081, 0.0704], ["O", 0.3015, 0.7991, 0.8636], ["O", 0.9057, 0.8667, 0.8883], ["O", 0.3784, 0.289, 0.6846], ["Si", 0.7558, 0.2063, 0.5659], ["Si", 0.2674, 0.8239, 0.1872], ["Si", 0.7837, 0.5822, 0.5276], ["O", 0.5287, 0.2525, 0.2996], ["O", 0.1615, 0.4615, 0.1714], ["O", 0.1094, 0.4529, 0.956], ["Si", 0.3731, 0.7725, 0.9746], ["O", 0.621, 0.2103, 0.5345], ["O", 0.3166, 0.4985, 0.0103], ["O", 0.2009, 0.6961, 0.6919], ["Si", 0.183, 0.8481, 0.3564], ["O", 0.0987, 0.1474, 0.9871], ["O", 0.8254, 0.2694, 0.4624], ["O", 0.4777, 0.9561, 0.3712], ["Ta", 0.9824, 0.6924, 0.4296], ["O", 0.2693, 0.2006, 0.8516], ["Si", 0.8826, 0.8811, 0.0222], ["O", 0.7838, 0.3012, 0.2116], ["O", 0.5245, 0.0155, 0.5708], ["Si", 0.7772, 0.3198, 0.0769], ["O", 0.4814, 0.2719, 0.8848], ["O", 0.478, 0.0784, 0.1827], ["O", 0.4465, 0.3518, 0.5113], ["Ta", 0.8279, 0.377, 0.3482], ["Si", 0.066, 0.5502, 0.8732], ["Si", 0.7054, 0.4104, 0.7097], ["Si", 0.2307, 0.1803, 0.9807], ["O", 0.4442, 0.8822, 0.0122], ["O", 0.9385, 0.9117, 0.6657], ["O", 0.6206, 0.8806, 0.8302], ["Ta", 0.5235, 0.3915, 0.3757], ["O", 0.7873, 0.4495, 0.0508], ["Si", 0.423, 0.5317, 0.9331], ["Ta", 0.6624, 0.984, 0.9395], ["O", 0.4604, 0.5784, 0.5574], ["O", 0.9443, 0.7933, 0.0993], ["O", 0.661, 0.6333, 0.4991], ["O", 0.9723, 0.4055, 0.2821], ["O", 0.6773, 0.4296, 0.366], ["O", 0.4447, 0.4814, 0.294], ["O", 0.0669, 0.601, 0.5418], ["O", 0.3978, 0.5048, 0.8018], ["Si", 0.0497, 0.509, 0.2325], ["Si", 0.1833, 0.7591, 0.8101], ["O", 0.3234, 0.1863, 0.2582], ["O", 0.5324, 0.4614, 0.9774], ["O", 0.5703, 0.6972, 0.6999], ["O", 0.2243, 0.9761, 0.3872], ["O", 0.8034, 0.0803, 0.5737], ["O", 0.8548, 0.5187, 0.4277], ["Si", 0.6673, 0.7704, 0.7603], ["Ta", 0.9447, 0.1208, 0.9578], ["O", 0.2364, 0.2967, 0.0482], ["O", 0.5366, 0.0576, 0.9932], ["O", 0.2977, 0.7799, 0.3147], ["O", 0.7247, 0.6863, 0.8505], ["O", 0.7385, 0.8268, 0.6619], ["O", 0.3348, 0.9454, 0.1782], ["O", 0.9093, 0.8605, 0.444], ["Ta", 0.3544, 0.045, 0.3336], ["O", 0.4534, 0.113, 0.7368], ["O", 0.2606, 0.4954, 0.6162], ["Si", 0.3928, 0.2171, 0.8002], ["O", 0.126, 0.6699, 0.8968], ["Ta", 0.4128, 0.4549, 0.6473], ["O", 0.7457, 0.8959, 0.0407], ["O", 0.1066, 0.7946, 0.4484], ["O", 0.6586, 0.2776, 0.0241], ["O", 0.5727, 0.4166, 0.6853], ["O", 0.9781, 0.5748, 0.1364], ["Si", 0.9843, 0.924, 0.7888], ["Si", 0.5527, 0.9181, 0.4797], ["Ta", 0.8201, 0.9157, 0.5527], ["Si", 0.152, 0.5766, 0.641], ["O", 0.0735, 0.5976, 0.3301], ["Si", 0.4455, 0.2116, 0.2017], ["O", 0.732, 0.4488, 0.8373], ["O", 0.776, 0.0811, 0.9058], ["O", 0.773, 0.4979, 0.6311], ["O", 0.5072, 0.7948, 0.5138], ["O", 0.8799, 0.2532, 0.0146], ["O", 0.2888, 0.7476, 0.0801], ["Si", 0.2067, 0.4288, 0.0484], ["O", 0.4542, 0.293, 0.0975], ["Si", 0.894, 0.6801, 0.1582], ["O", 0.7591, 0.2856, 0.6783], ["O", 0.9318, 0.005, 0.0591]]}, "structure_after_r2scan": {"lattice_angstrom": [[11.858, 0.388, -0.023], [0.388, 11.757, -0.094], [-0.023, -0.094, 12.052]], "sites_fractional": [["O", 0.1079, 0.8791, 0.8089], ["O", 0.8855, 0.7062, 0.2904], ["O", 0.7846, 0.6658, 0.0754], ["O", 0.0805, 0.5197, 0.7446], ["O", 0.1369, 0.8634, 0.2353], ["O", 0.4501, 0.6567, 0.9631], ["O", 0.3071, 0.0751, 0.0201], ["O", 0.9281, 0.5765, 0.8981], ["Si", 0.5426, 0.6835, 0.5687], ["O", 0.3761, 0.1362, 0.4724], ["Si", 0.533, 0.3164, 0.0032], ["O", 0.9624, 0.0571, 0.8026], ["O", 0.8539, 0.7023, 0.5302], ["Ta", 0.7806, 0.5693, 0.9408], ["Ta", 0.4838, 0.1714, 0.5802], ["O", 0.6919, 0.8936, 0.4513], ["Si", 0.4155, 0.0048, 0.076], ["O", 0.3028, 0.7928, 0.8634], ["O", 0.9033, 0.8618, 0.8853], ["O", 0.3926, 0.2938, 0.6906], ["Si", 0.7645, 0.202, 0.5614], ["Si", 0.2649, 0.8276, 0.1893], ["Si", 0.7837, 0.5879, 0.527], ["O", 0.524, 0.2535, 0.3012], ["O", 0.1655, 0.455, 0.1695], ["O", 0.1072, 0.4554, 0.9536], ["Si", 0.3704, 0.7718, 0.9779], ["O", 0.6285, 0.2156, 0.5315], ["O", 0.3131, 0.4929, 0.0075], ["O", 0.1935, 0.6975, 0.6934], ["Si", 0.1915, 0.8466, 0.3625], ["O", 0.0946, 0.1467, 0.959], ["O", 0.8364, 0.2576, 0.4591], ["O", 0.4846, 0.9587, 0.3655], ["Ta", 0.9882, 0.698, 0.4258], ["O", 0.2785, 0.193, 0.8433], ["Si", 0.8872, 0.8818, 0.019], ["O", 0.7961, 0.3036, 0.2108], ["O", 0.5425, 0.0184, 0.5613], ["Si", 0.7741, 0.3232, 0.0794], ["O", 0.4869, 0.2589, 0.8913], ["O", 0.4674, 0.0782, 0.1877], ["O", 0.4484, 0.3552, 0.5147], ["Ta", 0.8371, 0.3715, 0.3508], ["Si", 0.0626, 0.5556, 0.8728], ["Si", 0.7175, 0.4177, 0.7057], ["Si", 0.2265, 0.1745, 0.966], ["O", 0.4427, 0.877, 0.0169], ["O", 0.9409, 0.8857, 0.6642], ["O", 0.6132, 0.8898, 0.8345], ["Ta", 0.5269, 0.3932, 0.3807], ["O", 0.7667, 0.4551, 0.0521], ["Si", 0.4203, 0.5269, 0.9358], ["Ta", 0.6598, 0.9907, 0.9428], ["O", 0.4496, 0.5893, 0.5637], ["O", 0.948, 0.7897, 0.0975], ["O", 0.6527, 0.6277, 0.5033], ["O", 0.9828, 0.399, 0.288], ["O", 0.6812, 0.4219, 0.3675], ["O", 0.446, 0.4892, 0.3029], ["O", 0.0579, 0.6032, 0.545], ["O", 0.3982, 0.5072, 0.8039], ["Si", 0.052, 0.5016, 0.2346], ["Si", 0.1825, 0.7598, 0.8132], ["O", 0.3152, 0.1964, 0.2666], ["O", 0.5303, 0.4512, 0.9797], ["O", 0.5621, 0.7094, 0.7001], ["O", 0.2325, 0.974, 0.3973], ["O", 0.8043, 0.068, 0.5714], ["O", 0.8546, 0.5154, 0.4303], ["Si", 0.6596, 0.7778, 0.7611], ["Ta", 0.9381, 0.1222, 0.9453], ["O", 0.2315, 0.2897, 0.0378], ["O", 0.5283, 0.0566, 0.0036], ["O", 0.3052, 0.775, 0.3099], ["O", 0.7141, 0.6889, 0.8519], ["O", 0.733, 0.8309, 0.6674], ["O", 0.3309, 0.9473, 0.1831], ["O", 0.9256, 0.8654, 0.4392], ["Ta", 0.3527, 0.0495, 0.3373], ["O", 0.4687, 0.1087, 0.7304], ["O", 0.259, 0.4941, 0.6174], ["Si", 0.4032, 0.2119, 0.7992], ["O", 0.1239, 0.6729, 0.8967], ["Ta", 0.4165, 0.4606, 0.6495], ["O", 0.7499, 0.9032, 0.0417], ["O", 0.1214, 0.7841, 0.4497], ["O", 0.6569, 0.2685, 0.0413], ["O", 0.5832, 0.4294, 0.6798], ["O", 0.9732, 0.566, 0.1406], ["Si", 0.9773, 0.9184, 0.7859], ["Si", 0.5591, 0.9145, 0.4724], ["Ta", 0.8228, 0.8994, 0.5503], ["Si", 0.1468, 0.5783, 0.643], ["O", 0.0783, 0.5943, 0.3289], ["Si", 0.4359, 0.2158, 0.2075], ["O", 0.7426, 0.4485, 0.8347], ["O", 0.7678, 0.0888, 0.908], ["O", 0.7851, 0.51, 0.6359], ["O", 0.5011, 0.801, 0.5106], ["O", 0.8777, 0.2601, 0.0086], ["O", 0.2794, 0.7555, 0.0771], ["Si", 0.2052, 0.4254, 0.0442], ["O", 0.4449, 0.2921, 0.101], ["Si", 0.8923, 0.6821, 0.1583], ["O", 0.7722, 0.2882, 0.6695], ["O", 0.9394, 0.0059, 0.047]]}, "run_times": ["r²SCAN and HSE06 on the channel's crystal in our DFT code (8 atoms): 41 s on 16 vCPUs (AMD EPYC).", "melt, quench and vibrations of the glass with PET-MAD, 6 runs (107 atoms): 2,480 to 3,565 s each on 4 vCPUs (AMD EPYC).", "r²SCAN relaxation of the glass in our DFT code, 6 runs (107 atoms): 156 to 542 s each on 16 vCPUs (Intel Xeon).", "levels of the glass in our DFT code, once with HSE06 and twice with dielectric-dependent PBE0, 6 runs (107 atoms): 221 to 719 s each on 16 vCPUs (AMD EPYC, Intel Xeon).", "melt and quench of the insulator on the channel with PET-MAD, 10 runs (245 atoms): 529 to 1,305 s each on 16 vCPUs (AMD EPYC, Intel Xeon).", "r²SCAN relaxation of the stack in our DFT code, 10 runs (245 atoms): 223 to 1,096 s each on 16 vCPUs (AMD EPYC, Intel Xeon)."]}